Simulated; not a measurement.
{"formula": "Ag2TeS3", "space_group": "Cc", "property": "band gap", "method": {"name": "HSE06, without phonons or spin–orbit coupling, but for the values that name the coupling", "program": "dft", "known_error": "In our tests on 80 compounds of Cu or Ag, HSE06 missed the measured gap by 0.35 eV on average, and was usually too narrow."}, "notes": ["The change that spin–orbit coupling makes to the gap is from HSE06 made self-consistent with it."], "values": {"band_gap_eV": 2.27, "gap_type": "direct", "valence_top_at": "Γ", "conduction_bottom_at": "Γ", "least_direct_gap_eV": 2.27, "band_gap_with_spin_orbit_eV": 2.23, "least_direct_gap_with_spin_orbit_eV": 2.23}, "structure": {"cell": {"a": 6.832, "b": 11.562, "c": 7.987, "beta": 115.79}, "sites": [["Ag", "4a", 0, 0.0499, 0], ["Ag", "4a", 0.004, 0.2808, 0.455], ["Te", "4a", 0.0149, 0.3954, 0.9857], ["S", "4a", 0.2308, 0.2287, 0.1007], ["S", "4a", 0.2598, 0.4601, 0.6801], ["S", "4a", 0.281, 0.128, 0.6375]], "relaxed_in": "r²SCAN", "starting_structure": "a measured one from the Crystallography Open Database"}, "ground_state": {"method": "r²SCAN", "program": "dft", "energy_above_hull_meV_per_atom": 0, "band_gap_eV": 1.58, "band_gap_with_spin_orbit_eV": 1.54, "magnetic_order": "none"}, "run_times": {"this_property": ["HSE06 single point with band energies (12 atoms, 36 k-points, bands at 3 k-points): 38 s on 16 vCPUs (AMD EPYC).", "HSE06 single point (12 atoms, 20 k-points): 11 s on 16 vCPUs (AMD EPYC).", "HSE06+SOC single point (12 atoms, 20 k-points): 73 s on 16 vCPUs (AMD EPYC).", "Together these used 33 vCPU-minutes."]}}